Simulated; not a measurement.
{"formula": "CoV5(PO4)6", "space_group": "P1", "property": "electric field gradients and quadrupole couplings", "method": {"name": "r²SCAN+U (U = 2.3 eV on Co and 1 eV on V)", "program": "dft", "known_error": "In our tests on 74 crystals, none a known magnet or with a U, 83 quadrupole couplings lay typically 10% from the measured ones, but small ones can be far off, and in four salts with nearly degenerate d orbitals Fe's Mössbauer splittings were mostly 1.6 to 3 times too large."}, "notes": ["The gradients are for atoms at rest. Vzz is the tensor's principal value of largest size. A coupling is the size of eQVzz/h, for the isotope's tabulated quadrupole moment Q (Stone, IAEA, INDC(NDS)-0833, 2021). A site's number counts its element's sites in the structure's order.", "The gradients are those of the magnetic state, whose order, uneven filling of the orbitals or slight distortion can give a site a gradient or an asymmetry that the structure's symmetry forbids. Where it makes a site's atoms differ, the largest is given. An NQR line leaves out the hyperfine field of that order, which would split it.", "The remaining notes are on the crystal's structure and ground state.", "In our tests on oxides, the gap in r²SCAN with a U missed measured ones by 0.5 eV on average, and was about as often too wide as too narrow.", "r²SCAN+U can choose the wrong magnetic order, or give one to a crystal that really has none.", "With a U, an order of the d orbitals can distort a crystal far more than it really does."], "caution": "Some of these results are doubtful; see the notes after them.", "structure": {"cell": {"a": 8.336, "b": 8.357, "c": 8.422, "alpha": 61.25, "beta": 61.32, "gamma": 61.62}, "sites": [["Co", "1a", 0, 0, 0], ["V", "1a", 0.1456, 0.1394, 0.1413], ["V", "1a", 0.2898, 0.2799, 0.2832], ["V", "1a", 0.5006, 0.4972, 0.4974], ["V", "1a", 0.6451, 0.638, 0.6404], ["V", "1a", 0.7911, 0.7834, 0.7855], ["P", "1a", 0.1003, 0.3925, 0.6862], ["P", "1a", 0.1924, 0.8915, 0.5978], ["P", "1a", 0.3975, 0.6855, 0.0994], ["P", "1a", 0.5997, 0.1846, 0.891], ["P", "1a", 0.6911, 0.0972, 0.395], ["P", "1a", 0.8975, 0.5938, 0.1853], ["O", "1a", 0.0317, 0.8204, 0.6422], ["O", "1a", 0.054, 0.3902, 0.1965], ["O", "1a", 0.0969, 0.2406, 0.8847], ["O", "1a", 0.1377, 0.326, 0.5315], ["O", "1a", 0.1661, 0.9543, 0.7483], ["O", "1a", 0.2014, 0.0494, 0.3962], ["O", "1a", 0.2441, 0.8851, 0.0961], ["O", "1a", 0.2579, 0.4749, 0.6309], ["O", "1a", 0.3286, 0.5292, 0.1368], ["O", "1a", 0.3939, 0.7315, 0.5682], ["O", "1a", 0.3962, 0.1916, 0.048], ["O", "1a", 0.4782, 0.6307, 0.2551], ["O", "1a", 0.5379, 0.1341, 0.3234], ["O", "1a", 0.5557, 0.7049, 0.8988], ["O", "1a", 0.572, 0.3861, 0.7315], ["O", "1a", 0.6346, 0.2537, 0.4751], ["O", "1a", 0.6479, 0.0238, 0.8214], ["O", "1a", 0.7114, 0.8952, 0.5515], ["O", "1a", 0.7369, 0.5667, 0.3862], ["O", "1a", 0.7481, 0.1604, 0.9576], ["O", "1a", 0.8283, 0.6384, 0.0257], ["O", "1a", 0.8911, 0.0968, 0.2407], ["O", "1a", 0.8981, 0.5522, 0.7058], ["O", "1a", 0.9645, 0.7441, 0.1577]], "relaxed_in": "r²SCAN+U (U = 2.3 eV on Co and 1 eV on V)", "starting_structure": "a calculated one from the Materials Project"}, "values": {"sites": {"Co": {"Vzz_1e21_V_per_m2": 9.65, "asymmetry": 0.23, "isotope": "59Co", "quadrupole_coupling_size_MHz": 98.0, "highest_NQR_line_MHz": 20.9}, "V1": {"Vzz_1e21_V_per_m2": -7.79, "asymmetry": 0.52, "Vzz_axis": "at 67° to its shortest bond (to O)", "isotope": "51V", "quadrupole_coupling_size_MHz": 9.8, "highest_NQR_line_MHz": 2.04}, "V2": {"Vzz_1e21_V_per_m2": -6.97, "asymmetry": 0.81, "Vzz_axis": "at 71° to its shortest bond (to O)", "isotope": "51V", "quadrupole_coupling_size_MHz": 8.76, "highest_NQR_line_MHz": 1.75}, "V3": {"Vzz_1e21_V_per_m2": -9.89, "asymmetry": 0.19, "Vzz_axis": "at 61° to its shortest bond (to O)", "isotope": "51V", "quadrupole_coupling_size_MHz": 12.4, "highest_NQR_line_MHz": 2.65}, "V4": {"Vzz_1e21_V_per_m2": -3.63, "asymmetry": 0.25, "Vzz_axis": "at 48° to its shortest bond (to O)", "isotope": "51V", "quadrupole_coupling_size_MHz": 4.57, "highest_NQR_line_MHz": 0.972}, "V5": {"Vzz_1e21_V_per_m2": -8.69, "asymmetry": 0.26, "Vzz_axis": "at 69° to its shortest bond (to O)", "isotope": "51V", "quadrupole_coupling_size_MHz": 10.9, "highest_NQR_line_MHz": 2.32}, "P1": {"Vzz_1e21_V_per_m2": -3.12, "asymmetry": 0.3}, "P2": {"Vzz_1e21_V_per_m2": -3.48, "asymmetry": 0.35}, "P3": {"Vzz_1e21_V_per_m2": -2.17, "asymmetry": 0.7}, "P4": {"Vzz_1e21_V_per_m2": -3.27, "asymmetry": 0.54}, "P5": {"Vzz_1e21_V_per_m2": -2.1, "asymmetry": 0.68}, "P6": {"Vzz_1e21_V_per_m2": -3.28, "asymmetry": 0.53}, "O1": {"Vzz_1e21_V_per_m2": 9.88, "asymmetry": 0.26, "isotope": "17O", "quadrupole_coupling_size_MHz": 6.12, "highest_NQR_line_MHz": 1.81}, "O2": {"Vzz_1e21_V_per_m2": 9.61, "asymmetry": 0.63, "isotope": "17O", "quadrupole_coupling_size_MHz": 5.95, "highest_NQR_line_MHz": 1.67}, "O3": {"Vzz_1e21_V_per_m2": 10.3, "asymmetry": 0.49, "isotope": "17O", "quadrupole_coupling_size_MHz": 6.36, "highest_NQR_line_MHz": 1.83}, "O4": {"Vzz_1e21_V_per_m2": 10.2, "asymmetry": 0.18, "isotope": "17O", "quadrupole_coupling_size_MHz": 6.3, "highest_NQR_line_MHz": 1.88}, "O5": {"Vzz_1e21_V_per_m2": 9.28, "asymmetry": 0.21, "isotope": "17O", "quadrupole_coupling_size_MHz": 5.74, "highest_NQR_line_MHz": 1.71}, "O6": {"Vzz_1e21_V_per_m2": 9.59, "asymmetry": 0.65, "isotope": "17O", "quadrupole_coupling_size_MHz": 5.94, "highest_NQR_line_MHz": 1.66}, "O7": {"Vzz_1e21_V_per_m2": 10.2, "asymmetry": 0.37, "isotope": "17O", "quadrupole_coupling_size_MHz": 6.34, "highest_NQR_line_MHz": 1.85}, "O8": {"Vzz_1e21_V_per_m2": 9.85, "asymmetry": 0.26, "isotope": "17O", "quadrupole_coupling_size_MHz": 6.1, "highest_NQR_line_MHz": 1.8}, "O9": {"Vzz_1e21_V_per_m2": 10.1, "asymmetry": 0.08, "isotope": "17O", "quadrupole_coupling_size_MHz": 6.23, "highest_NQR_line_MHz": 1.87}, "O10": {"Vzz_1e21_V_per_m2": 9.27, "asymmetry": 0.65, "isotope": "17O", "quadrupole_coupling_size_MHz": 5.74, "highest_NQR_line_MHz": 1.61}, "O11": {"Vzz_1e21_V_per_m2": 9.53, "asymmetry": 0.57, "isotope": "17O", "quadrupole_coupling_size_MHz": 5.9, "highest_NQR_line_MHz": 1.68}, "O12": {"Vzz_1e21_V_per_m2": 10.0, "asymmetry": 0.26, "isotope": "17O", "quadrupole_coupling_size_MHz": 6.22, "highest_NQR_line_MHz": 1.84}, "O13": {"Vzz_1e21_V_per_m2": 9.96, "asymmetry": 0.12, "isotope": "17O", "quadrupole_coupling_size_MHz": 6.17, "highest_NQR_line_MHz": 1.84}, "O14": {"Vzz_1e21_V_per_m2": 9.55, "asymmetry": 0.63, "isotope": "17O", "quadrupole_coupling_size_MHz": 5.91, "highest_NQR_line_MHz": 1.66}, "O15": {"Vzz_1e21_V_per_m2": 9.38, "asymmetry": 0.63, "isotope": "17O", "quadrupole_coupling_size_MHz": 5.81, "highest_NQR_line_MHz": 1.63}, "O16": {"Vzz_1e21_V_per_m2": 10.0, "asymmetry": 0.26, "isotope": "17O", "quadrupole_coupling_size_MHz": 6.19, "highest_NQR_line_MHz": 1.83}, "O17": {"Vzz_1e21_V_per_m2": 9.95, "asymmetry": 0.14, "isotope": "17O", "quadrupole_coupling_size_MHz": 6.16, "highest_NQR_line_MHz": 1.84}, "O18": {"Vzz_1e21_V_per_m2": 9.41, "asymmetry": 0.61, "isotope": "17O", "quadrupole_coupling_size_MHz": 5.82, "highest_NQR_line_MHz": 1.64}, "O19": {"Vzz_1e21_V_per_m2": 9.48, "asymmetry": 0.65, "isotope": "17O", "quadrupole_coupling_size_MHz": 5.87, "highest_NQR_line_MHz": 1.65}, "O20": {"Vzz_1e21_V_per_m2": 9.34, "asymmetry": 0.12, "isotope": "17O", "quadrupole_coupling_size_MHz": 5.78, "highest_NQR_line_MHz": 1.73}, "O21": {"Vzz_1e21_V_per_m2": 10.1, "asymmetry": 0.19, "isotope": "17O", "quadrupole_coupling_size_MHz": 6.24, "highest_NQR_line_MHz": 1.86}, "O22": {"Vzz_1e21_V_per_m2": 10.1, "asymmetry": 0.32, "isotope": "17O", "quadrupole_coupling_size_MHz": 6.25, "highest_NQR_line_MHz": 1.84}, "O23": {"Vzz_1e21_V_per_m2": 9.16, "asymmetry": 0.58, "isotope": "17O", "quadrupole_coupling_size_MHz": 5.67, "highest_NQR_line_MHz": 1.61}, "O24": {"Vzz_1e21_V_per_m2": 9.45, "asymmetry": 0.12, "isotope": "17O", "quadrupole_coupling_size_MHz": 5.85, "highest_NQR_line_MHz": 1.75}}}, "ground_state": {"method": "r²SCAN+U", "program": "dft", "energy_above_hull_meV_per_atom": 63, "magnetic_order": "ferrimagnetic"}, "notes_on_the_results": {"notes": ["By Löwdin's projections, V1's d orbitals hold 3.12 electrons, and dxy + dx²−y² − (dxz + dyz)/2 − dz² is −0.45, with z along the axis of Vzz; V3's d orbitals hold 3.09 electrons, and dxy + dx²−y² − (dxz + dyz)/2 − dz² is −0.62, with z along the axis of Vzz; V5's d orbitals hold 3.11 electrons, and dxy + dx²−y² − (dxz + dyz)/2 − dz² is −0.55, with z along the axis of Vzz. These counts move charge from anions to cations, so they compare only between sites with like neighbours, and to about 0.03 electron. A positive imbalance makes Vzz more positive, but uneven p orbitals, which aren't counted, often outweigh it.", "Where the asymmetry is near 1, Vzz's sign and axis say little.", "The remaining notes are on the crystal's structure and ground state.", "The crystal's structure is within 0.1 Å of space group R3.", "The crystal's relaxation began in space group R3 with 36 atoms in the primitive cell, and didn't keep that symmetry.", "The electrons with a U may settle in several states, and this is the lowest that a search found in this cell."]}, "run_times": {"this_property": ["r²SCAN+U single point with electric field gradients (36 atoms, 192 k-points, spin-polarised): 7.8 min on 16 vCPUs (AMD EPYC).", "r²SCAN+U single point (36 atoms, 192 k-points, spin-polarised): 11 min on 16 vCPUs (AMD EPYC).", "Together these used 5.1 vCPU-hours."]}}